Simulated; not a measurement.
{"formula": "SnO", "space_group": "P4/nmm", "property": "band gap", "method": {"name": "HSE06, without phonons or spin–orbit coupling, but for the values that name the coupling", "program": "dft", "known_error": "In our tests on 31 oxides and halides of Zn, Cd, Ga, In, Ge, Sn or Sb, HSE06's gap was nearly always narrower than the measured one, by 0.55 eV on average."}, "notes": ["The change that spin–orbit coupling makes to the gap is from HSE06 made self-consistent with it."], "caution": "The crystal's structure or ground state is in some doubt; see the notes after the results.", "values": {"band_gap_eV": 0.27, "gap_type": "indirect", "valence_top_at": "Γ", "conduction_bottom_at": "M", "least_direct_gap_eV": 2.58, "least_direct_gap_at": "M", "band_gap_with_spin_orbit_eV": 0.27, "least_direct_gap_with_spin_orbit_eV": 2.58}, "measured": ["The measured band gap is about 0.68 eV, an indirect gap, at an unstated temperature, by diffuse reflectance, on a powder, taken here to be of the form with space group P4/nmm (Miller et al., Journal of Materials Chemistry C, 2017).", "The measured least direct gap is 2.7 eV, at an unstated temperature, by spectroscopic ellipsometry, on an epitaxial film (Mei et al., Physical Review Materials, 2019).", "A measured gap includes the effects of vibrations and of spin–orbit coupling, which usually narrow it, and an optical one is lower again by the exciton's binding. Where the gap is indirect, a value that isn't said to be direct or indirect may be the lowest direct gap.", "Measured: band gap 0.7 eV (indirect, optical absorption).", "Measured: band gap 0.7 eV.", "Measured: smallest direct gap 2.5 eV.", "Measured: smallest direct gap 2.27 eV."], "structure": {"origin_choice": 2, "cell": {"a": 3.794, "c": 4.768}, "sites": [["Sn", "2c", 0.25, 0.25, 0.2403], ["O", "2a", 0.75, 0.25, 0]], "relaxed_in": "r²SCAN+rVV10", "starting_structure": "a measured one from the Crystallography Open Database"}, "ground_state": {"method": "r²SCAN+rVV10", "program": "dft", "energy_above_hull_meV_per_atom": 39, "band_gap_eV": 0.0, "band_gap_with_spin_orbit_eV": 0.0, "magnetic_order": "none"}, "notes_on_the_results": {"notes": ["The remaining notes are on the crystal's structure and ground state.", "Only estimates put some other structures of this formula higher, so one may still be lower. They rest partly on a stored DFT result in the DFT code's r²SCAN+rVV10, and partly on structures that a learned potential relaxed, and DFT didn't.", "The ground state's bands, in r²SCAN+rVV10, touch or overlap only slightly, and that functional can close a real gap."]}, "run_times": {"this_property": ["HSE06 single point with band energies, 2 runs (4 atoms, bands at 1 k-point): 6 s (54 k-points) and 13 s (216 k-points) on 16 vCPUs.", "HSE06+SOC single point with band energies (4 atoms, 54 k-points, bands at 1 k-point): 21 s on 16 vCPUs (Intel Xeon).", "Together these used 11 vCPU-minutes."]}}